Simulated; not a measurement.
{"formula": "C14H13BrN2O2S", "space_group": "P-1", "property": "orbital make-up of the electronic states", "method": {"name": "r²SCAN+rVV10, with Löwdin's projections of the states", "program": "our DFT code", "known_error": "In our tests on 61 crystals, our DFT code and VASP agreed within 0.05 eV on a centre and 1 point on a share nine times in ten, but another choice of orbitals often changes a share by 10 to 60% of itself, and typically moves a centre by 0.1 eV, or by 0.3 for an early metal's d and 0.7 for a metal's p."}, "notes": ["Our DFT code projects the states on free atoms' orbitals, made orthogonal by Löwdin's method, and our own script averages over energy, so counts and shares are approximate.", "A shell's centre is the mean energy of the middle 80% of its filled states, over all its element's atoms, and its marks are the means around their 10% and 90% points. Its count includes its share of the bonds, so a formally empty shell has one too.", "Energies are from the valence-band top, and states are counted down to −12 eV. A shell may have gaps between its marks, so its centre is a mean and needn't be a level. Weight in a distant band can pull a mark far out, and the centre too.", "The shares of the highest filled and the lowest empty state are means over any states that are degenerate with them. Those within 0.3 eV can differ, since a flatter band nearby can outweigh that state.", "The rest of the states lies in shells that aren't named, such as most elements' outer s, or in no orbital, as between the atoms.", "These states are calculated without spin–orbit coupling, which would split Br 4p.", "The remaining notes are on the crystal's structure and ground state.", "In a crystal of molecules, the gap in r²SCAN+rVV10 was typically 35 to 45% narrower than by G₀W₀ in our tests."], "caution": "Some of these results are doubtful; see the notes after them.", "values": {"filled_shells": {"C 2p": {"electrons_per_atom": 2.9, "centre_eV": -4.87, "lower_mark_eV": -9.5, "upper_mark_eV": -1.2}, "H 1s": {"electrons_per_atom": 0.7, "centre_eV": -5.93, "lower_mark_eV": -10.4, "upper_mark_eV": -3.0}, "O 2p": {"electrons_per_atom": 4.8, "centre_eV": -3.94, "lower_mark_eV": -7.4, "upper_mark_eV": -2.4}, "N 2p": {"electrons_per_atom": 3.5, "centre_eV": -5.11, "lower_mark_eV": -10.5, "upper_mark_eV": -0.8}, "S 3p": {"electrons_per_atom": 1.5, "centre_eV": -7.64, "lower_mark_eV": -10.2, "upper_mark_eV": -4.3}, "Br 4p": {"electrons_per_atom": 5.0, "centre_eV": -2.65, "lower_mark_eV": -5.8, "upper_mark_eV": -1.3}}, "shares_within_0.3_eV_of_the_valence_band_top_percent": {"C 2p": 50, "N 2p": 36, "Br 4p": 8, "O 2p": 2, "H 1s": 1, "S 3p": 1, "the rest": 3}, "shares_within_0.3_eV_of_the_conduction_band_bottom_percent": {"C 2p": 65, "N 2p": 25, "Br 4p": 2, "S 3p": 1, "O 2p": 1, "H 1s": 1, "the rest": 6}, "shares_of_the_highest_filled_state_percent": {"C 2p": 48, "N 2p": 39, "Br 4p": 7, "O 2p": 2, "H 1s": 1, "the rest": 3}, "shares_of_the_lowest_empty_state_percent": {"C 2p": 66, "N 2p": 23, "Br 4p": 2, "S 3p": 1, "H 1s": 1, "the rest": 6}}, "structure": {"cell": {"a": 5.913, "b": 9.27, "c": 12.599, "alpha": 96.75, "beta": 96.78, "gamma": 92.06}, "sites": [["C", "2i", 0.0495, 0.2572, 0.4884], ["C", "2i", 0.0615, 0.1017, 0.3204], ["C", "2i", 0.1492, 0.9646, 0.6676], ["C", "2i", 0.1592, 0.2118, 0.3999], ["C", "2i", 0.1618, 0.8077, 0.5036], ["C", "2i", 0.1779, 0.0671, 0.2264], ["C", "2i", 0.2336, 0.5652, 0.711], ["C", "2i", 0.2616, 0.9193, 0.5801], ["C", "2i", 0.2594, 0.3515, 0.8177], ["C", "2i", 0.2912, 0.5648, 0.0997], ["C", "2i", 0.3611, 0.4769, 0.788], ["C", "2i", 0.3786, 0.2684, 0.8878], ["C", "2i", 0.3964, 0.6893, 0.0721], ["C", "2i", 0.4141, 0.4821, 0.1688], ["H", "2i", 0.0541, 0.529, 0.6939], ["H", "2i", 0.0844, 0.3181, 0.7858], ["H", "2i", 0.126, 0.3425, 0.5494], ["H", "2i", 0.1165, 0.5329, 0.068], ["H", "2i", 0.227, 0.0498, 0.7286], ["H", "2i", 0.2446, 0.6802, 0.743], ["H", "2i", 0.3226, 0.2639, 0.3917], ["H", "2i", 0.3242, 0.1392, 0.2188], ["H", "2i", 0.2943, 0.173, 0.9108], ["H", "2i", 0.3063, 0.5569, 0.6346], ["H", "2i", 0.3327, 0.3838, 0.1888], ["H", "2i", 0.3702, 0.0258, 0.07], ["H", "2i", 0.4263, 0.9693, 0.5728], ["O", "2i", 0.0176, 0.7364, 0.9569], ["O", "2i", 0.3806, 0.8423, 0.9094], ["N", "2i", 0.1115, 0.9614, 0.1526], ["N", "2i", 0.2274, 0.9575, 0.0648], ["S", "2i", 0.2424, 0.801, 0.9897], ["Br", "2i", 0.321, 0.7373, 0.3869]], "relaxed_in": "r²SCAN+rVV10", "starting_structure": "a measured one from the Crystallography Open Database"}, "ground_state": {"method": "r²SCAN+rVV10", "program": "our DFT code", "energy_above_hull_meV_per_atom": 293, "magnetic_order": "none"}, "notes_on_the_results": {"notes": ["What a shell has below the lowest energy that is counted, as in the 2s bands of N, O and F, is left out, so its count can be short. That limit may run through a band here, so the marks and centres of H 1s, N 2p and S 3p may depend on it."]}, "run_times": {"this_property": ["Our DFT code, r²SCAN+rVV10 single point with density of states (66 atoms, 45 k-points, 300-point k-mesh for the density of states): 2.5 min on 16 vCPUs (AMD EPYC)."]}}